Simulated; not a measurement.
{"formula": "PbZrO3", "space_group": "Pm-3m", "property": "band gap", "method": {"name": "HSE06, without phonons or spin–orbit coupling, but for the values that name the coupling", "program": "dft", "known_error": "In our tests on 56 compounds of Tl, Pb or Bi, HSE06 without spin–orbit coupling missed the measured gap by 0.5 eV on average, and was usually too wide."}, "notes": ["The change that spin–orbit coupling makes to the gap is from HSE06 made self-consistent with it.", "In our tests on 16 gaps under 4 eV, HSE06 with the coupling was 0.2 eV narrower than measured on average, and it can be 1 eV narrower in an ionic crystal."], "caution": "The crystal's structure or ground state is in some doubt; see the notes after the results.", "structure": {"cell": {"a": 4.16}, "sites": [["Pb", "1a", 0, 0, 0], ["Zr", "1b", 0.5, 0.5, 0.5], ["O", "3c", 0, 0.5, 0.5]], "relaxed_in": "r²SCAN", "starting_structure": "a calculated one from the Materials Project"}, "values": {"band_gap_eV": 3.48, "gap_type": "direct", "valence_top_at": "X", "conduction_bottom_at": "X", "least_direct_gap_eV": 3.48, "band_gap_with_spin_orbit_eV": 3.1, "least_direct_gap_with_spin_orbit_eV": 3.1}, "ground_state": {"method": "r²SCAN", "program": "dft", "energy_above_hull_meV_per_atom": 92, "band_gap_eV": 2.85, "band_gap_with_spin_orbit_eV": 2.48, "magnetic_order": "none"}, "notes_on_the_results": {"notes": ["The remaining notes are on the crystal's structure and ground state.", "Another structure of this formula, a measured one (COD 2003071) in space group Pbam, lies 58 meV per atom below the crystal."]}, "run_times": {"this_property": ["HSE06 single point with band energies, 2 runs (5 atoms): 7 s (54 k-points, bands at 2 k-points) and 13 s (128 k-points, bands at 1 k-point) on 16 vCPUs (AMD EPYC).", "HSE06+SOC single point with band energies (5 atoms, 54 k-points, bands at 2 k-points): 25 s on 16 vCPUs (AMD EPYC).", "Together these used 12 vCPU-minutes."]}}